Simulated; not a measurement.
{"formula": "KH3Se2O8", "space_group": "P2_1/c", "property": "point defect", "of": {"defect": "Cl on O's site", "site": ["O", "4e", 0.1933, 0.4964, 0.4625]}, "method": {"name": "r²SCAN supercell at one k-point, searched from several starting structures in PBEsol, corrected for its size, and set against HSE06's band edges", "program": "VASP 6.6.1, with our DFT code for the band edges and the permittivity, and pydefect 0.10.1 for the correction"}, "notes": ["Only the nearest neighbours are listed, so longer bonds may be left out.", "The remaining notes are on the crystal's structure and ground state.", "The gap in r²SCAN is typically 20 to 30% too narrow, by our tests."], "caution": "Some of these results are doubtful; see the notes after them.", "structure": {"cell": {"a": 7.87, "b": 11.998, "c": 8.688, "beta": 111.07}, "sites": [["K", "4e", 0.1343, 0.2473, 0.0471], ["H", "4e", 0.2288, 0.5744, 0.4996], ["H", "4e", 0.2602, 0.6254, 0.8465], ["H", "4e", 0.3504, 0.571, 0.2029], ["Se", "4e", 0.0564, 0.4996, 0.2549], ["Se", "4e", 0.4315, 0.7163, 0.0763], ["O", "4e", 0.0485, 0.62, 0.7645], ["O", "4e", 0.0697, 0.1095, 0.278], ["O", "4e", 0.192, 0.0041, 0.649], ["O", "4e", 0.1933, 0.4964, 0.4625], ["O", "4e", 0.2497, 0.7098, 0.5442], ["O", "4e", 0.3782, 0.2206, 0.8802], ["O", "4e", 0.3975, 0.6345, 0.9066], ["O", "4e", 0.46, 0.626, 0.2347]], "relaxed_in": "r²SCAN", "starting_structure": "a measured one from the Crystallography Open Database"}, "values": {"stable_charges": null, "transition_levels": null, "formation_energy_with_fermi_level_at_valence_band_top_eV": null, "formation_energy_with_fermi_level_in_mid_gap_eV": null}, "ground_state": {"method": "r²SCAN", "program": "our DFT code", "energy_above_hull_meV_per_atom": 2, "magnetic_order": "none"}, "notes_on_the_results": {"notes": ["Charges from +1 to −1 were calculated, in a supercell of 112 atoms whose images lie 9.4 Å apart. There, at one mean-value k-point, away from Γ, VASP relaxed 13 defect structures with PBEsol, and then, with r²SCAN, the best at each charge that the defect held. A relaxation stops, often at its first step in the second functional, once it is predicted to gain under 4 meV more in the first or 8 meV in the second, and that gain is counted. One that runs out of steps may have up to 50 meV left. The size correction (after Kumagai and Oba) uses a static permittivity of 4.6 to 5.8 by axis. Of three sites it is on the one that is lowest at a charge of +1, by 0.03 and 0.25 eV in PBEsol. Its other charges were started only there, and on another site its levels may differ. Of the eight sites that O has, only three were calculated.", "The band edges are HSE06's, by our DFT code, 5.8 eV apart. Aligned by the mean electrostatic potential, HSE06's valence-band top lies 0.84 eV below r²SCAN's, and its conduction-band bottom 0.51 eV above r²SCAN's, whose gap is 4.48 eV with the supercell's settings. Unless it is said below, a deep level stays put while those edges move, so its depth changes by that edge's shift.", "The defect's levels aren't settled, since at a charge of −1 a run didn't finish or didn't settle.", "The study goes on without counting those runs of the defect, so none of the numbers below is settled. As the Fermi level rises through the gap, the defect's charge goes from +1 to 0, then −1. (+1/0) isn't settled: it comes out 2.55 eV above the valence-band top and 3.27 eV below the conduction-band bottom, but would move towards the trapped hole's level by as much as that one is too deep. The crossing (+1/−1) doesn't depend on that, and lies 2.79 eV above the valence-band top. (0/−1) lies 3.04 eV above the valence-band top and 2.79 eV below the conduction-band bottom: its hole traps itself on and around one Cl (one with 1 H and 1 K neighbours). That comes from the closed shell's own orbital, counted from the band edge, which avoids the self-interaction that spreads such a carrier. This level moves with that edge, so HSE06's shift is no part of its depth.", "At a charge of +1, it has 1 H at 2.04 Å and 1 Se at 2.24 Å, where O had 1 H at 1.00 Å and 1 Se at 1.74 Å, and lies 0.7 Å off the site, and one H atom has moved 1.1 Å away from the defect's site. At a charge of −1, it has 1 H at 1.32 Å, where O had 1 H at 1.00 Å, and lies 1.6 Å off the site, and one O atom has moved 0.9 Å away from the defect's site. At a charge of 0 the defect has the trapped hole. 42% of its orbital is on one Cl, with 21% on one Se and 32% in all on three O nearby. The Cl's bond to H, of 1.32 Å, lengthens by 0.59 Å, and its bond to K, of 3.38 Å, shortens by 0.10 Å. The angle between those two bonds opens from 133° to 148°. Of the atoms that hold it, one Cl and one O close from 4.57 to 3.95 Å. Three other bonds of 1.47 to 1.63 Å, each between one H and one O, shorten by between 0.24 and 0.61 Å.", "Formation energy, not settled: 2.25 eV with the Fermi level in mid-gap (−0.30 eV at the valence-band top and −0.54 eV at the conduction-band bottom), with chemical potentials, counted from the elements at 0 K, of −1.20 eV for Cl and 0.00 eV for O, in equilibrium with Cl₂ gas at 1000 K and 1 bar. By these energies the crystal can't form from H₂ and O₂ at 1000 K and 1 bar (−0.71 eV for H and −1.10 eV for O), so the growth that needs the least of those gases is taken, whether or not it is the best. Where the energy is below zero, the defect would form until it had moved the Fermi level.", "At a charge of 0 the defect can capture an electron from the conduction-band bottom, which frees 2.79 eV. Its luminescence isn't settled, since its levels aren't, so these numbers are only for information. The atoms then move, by 5.9 amu^½ Å in mass-weighted distance, and give 1.80 eV to phonons, so the emission peaks at 0.99 eV. Of that relaxation, 0.42 eV is the correction for the cell's size, mostly for the ions' polarisation beyond it. The motion and its forces are only those within the cell. By the forces that set off that motion, the phonons' mean energy is 85 meV, and so the Huang–Rhys factor is 21. That makes the band 0.92 eV wide at half its height in the cold, and 0.96 eV at 300 K. The two states' parabolas cross 0.14 eV up, which is the classical barrier to capture without light. Any error in HSE06's gap passes into these energies.", "At a charge of −1 at least one starting structure didn't settle, or rearranged the whole cell, and is left out."], "on_the_method": {"known_error": "Twenty donors' levels were 0.15 eV from measured ones on average, but the seven deeper than 0.1 eV were 0.4 off and the worst 1.4; formation energies were 0.5 eV off for Schottky and Frenkel pairs, nearly all in halides, and a like calculation of neutral oxygen vacancies was 0.8 eV off."}}, "run_times": {"this_property": ["Our DFT code, r²SCAN single point (56 atoms, 12 k-points): 16 s on 16 vCPUs (Intel Xeon).", "Our DFT code, HSE06 single point with band energies (56 atoms, 8 k-points, bands at 1 k-point): 4.1 min on 32 vCPUs (Intel Xeon).", "Our DFT code, r²SCAN single point with band energies (56 atoms, 24 k-points, bands at 4 k-points): 23 s on 16 vCPUs (Intel Xeon).", "Our DFT code, r²SCAN DFPT Γ-point phonons, permittivity and Born charges with their ground state (56 atoms, 12 k-points, further k-points of its own for the field's response): 4.4 min on 16 vCPUs (Intel Xeon).", "pydefect, finite-size charge corrections, 16 runs: 2 to 4 s each on 4 vCPUs, summing to 46 s.", "Its runs, timed or not, include those on the perfect crystal, and any on an element, but not those behind its hull of competing phases."]}}